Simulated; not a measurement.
{"step": "AlH(CH3)2Cl* + Cu* → AlH(CH3)Cl* + Cu(CH3)*", "face": "η₂-CuAl(001)", "about": "Part of a network of reactions for the thermal atomic layer deposition of CuAl on itself. The slab was cut from the crystal at rev-vdW-DF2's lattice (a = 12.064, b = 4.085, c = 6.914 Å), and is 11.3 Å thick, with its lowest 70% of atoms held and Al and Cu outermost. That cell is monoclinic, with β = 124.9°. In rev-vdW-DF2 it had the lowest surface energy of 43 endings of 6 low-index faces that aren't polar, each in its smallest cell, at chemical potentials midway between those of the film's equilibria with its two neighbouring solids. In rev-vdW-DF2's tests of this slab with Cl, CO and an adatom, a finer k-mesh than the energies' moved an energy of adsorption by up to 0.02 eV (1.6%), a wider cell (where the site was the same) by 0.01 eV (1.1%), and more held layers by 0.05 eV (3.6%), where the percentages are of those energies' mean size. The film is taken to be this form of the crystal, though it may grow in another, or be amorphous.", "method": "Plane-wave PAW DFT in our DFT code. rev-vdW-DF2 made the structures and vibrations, from starts that learned potentials proposed, and r²SCAN+rVV10, optB88-vdW and RPBE are single points on those structures. optB88-vdW is close kin to rev-vdW-DF2, so their agreement shows little, and RPBE has no dispersion, so it binds large fragments too weakly. A star marks what is adsorbed. Each fragment is alone in its cell on a clean face, where a film that grows is crowded and rough. Energies are electronic, with no zero-point energy unless they say so. The slab is Al60Cu55, with its lowest 80 atoms held, in a cell of 1.23 nm² by 30 Å, with a dipole correction. Its k-mesh is 2×2 shifted for structures and 3×3 shifted for energies, which are extrapolated from a Gaussian smearing of 0.2 eV. Each energy had a search for lower electronic states. rev-vdW-DF2's also tested for a magnet, and the other methods have spin only where it found one. Wavenumbers are with the slab held still, so by the reduced mass the stretch of a bond to one of its atoms is too low, by up to about half where that atom is much the lighter. Reactants and products are each at their lowest found, and apart, from runs that aren't among those timed here. Atoms count as bonded within 1.22 times the sum of their covalent radii plus 0.1 Å, and hollows of different stacking aren't told apart.", "search": "The learned potential PET-MAD began 36 scans and 80 guesses with the bonds half made, and refined the lowest, which it also tried at 24 other places. Another learned potential climbed from 32 copies of the lowest tops. DFT tried 4 of the lowest paths, and a lower one may exist. Moves between sites and conformers are taken to be faster than the step. One calculator jumped between all these structures, which is the likely cause of any warning on its trajectory's energy.", "known_errors": ["Against 15 barriers of small molecules on Ru, Rh, Ir and NiAl, derived from measurements (three are those of functionals that match molecular beams, one of them RPBE), the mean absolute error was 0.41 eV (46% of the mean size) in rev-vdW-DF2, 0.50 (55%) in r²SCAN+rVV10, 0.35 (39%) in optB88-vdW and 0.16 (18%) in RPBE. On average rev-vdW-DF2 put the 7 from the gas 0.56 eV (77%) too low, the 5 splittings on the surface 0.29 eV (31%) too low and the 3 recombinations 0.28 eV (22%) too high. In rev-vdW-DF2, 29 differences between them of over 0.2 eV (0.87 on average) were 58% off, and 86% had the right sign. So rev-vdW-DF2 missed our pass mark (0.2 eV and 25%, with differences under 50% off and 85% right in sign). RPBE met it. Trends between faces are barely tested. No measured case had a halogen, a precursor or a large ligand, or was on Mo or a silicide.", "In all 26 whole reactions that were checked against tabulated enthalpies (of metal halides, carbonyls and RuO₄), all four methods put the way from the gaseous precursor to the film too far uphill, by a mean 1.6 to 1.9 eV a molecule (47% to 57% of the mean size). Their spread doesn't show this error, and how it's shared among the steps is unknown.", "A random 162 steps were searched again on PET-MAD alone, about three times as hard and from another seed. In rev-vdW-DF2 its top was over 0.1 eV lower (about 14% of a typical barrier) in 24, and that much higher in 11. Only 10 of the lower ones were converged saddles that lead to the products, and those were at most 0.5 eV lower.", "As a test of the program alone, VASP made r²SCAN+rVV10 single points on the same structures for 1099 steps of smaller fragments without spin. Its barriers differed from our DFT code's by a mean 0.004 eV (0.6% of their mean size), and by at most 0.03."], "outcome": "The top is a saddle that was converged on DFT's forces, with a negative curvature along its mode. DFT relaxations from its two sides gave the structures before and after it. Those could stop at 0.05 eV/Å, so either may be a shelf and no true minimum. It's the highest point of a path of several stages, not all of which DFT followed.", "top_above_the_reactants_eV": {"r²SCAN+rVV10": 0.61, "optB88-vdW": 0.89, "RPBE": 0.85}, "reaction_energy_eV": {"rev-vdW-DF2": -0.48, "r²SCAN+rVV10": -0.74, "optB88-vdW": -0.34, "RPBE": -0.32, "range": "0.42 eV, 89% of their mean size (0.40 eV without RPBE)", "signs": "agree"}, "rates": {"about": "By transition-state theory, at kT/h over the highest in free energy of the top and the two sides, with no tunnelling, diffusion or count of equivalent paths. Where two fragments meet, a constant is per site, and is to be multiplied by both coverages. The adsorbate's atoms vibrate harmonically on a rigid slab, with imaginary modes and those under 50 cm⁻¹ raised to that, which understates the entropy of what is loosely bound.", "°C": [200, 300, 400], "forward": {"rev-vdW-DF2_zero_point_change_to_the_top_eV": -0.01, "rev-vdW-DF2_prefactor_over_the_top_at_300_°C_per_s": "1.8e+12", "log10_rate_constant_per_s": {"rev-vdW-DF2": [4.3, 5.7, 6.7], "r²SCAN+rVV10": [6.0, 7.1, 7.8], "optB88-vdW": [3.0, 4.6, 5.7], "RPBE": [3.4, 4.9, 6.0], "range": [3.0, 2.5, 2.1], "range_without_RPBE": [3.0, 2.5, 2.1]}}, "backward": {"rev-vdW-DF2_zero_point_change_to_the_top_eV": -0.01, "rev-vdW-DF2_prefactor_over_the_top_at_300_°C_per_s": "1.3e+13", "log10_rate_constant_per_s": {"rev-vdW-DF2": [0.0, 2.3, 3.9], "r²SCAN+rVV10": [-1.2, 1.3, 3.1], "optB88-vdW": [0.1, 2.4, 4.0], "RPBE": [0.8, 2.9, 4.5], "range": [2.0, 1.6, 1.4], "range_without_RPBE": [1.3, 1.1, 0.9]}}}, "in_rev-vdW-DF2": {"apart": {"AlH(CH3)2Cl*": "Cl to 1 Al; H to 1 Al", "Cu*": "Cu to 3 Al and 2 Cu", "AlH(CH3)Cl*": "Al to 2 Al and 1 Cu; Cl to 1 Al; H to 1 Al", "Cu(CH3)*": "Cu to 3 Al and 2 Cu; C to 1 Al"}, "along_the_path": {"before": {"eV_against_the_top_on_the_structures_mesh": -0.5, "parting_Al1–C6_Å": 2.04, "forming_C6–Cu12_Å": 2.18, "bonded": "Al to 1 Al; Cl to 1 Al; H to 1 Al; Cu to 3 Al and 2 Cu"}, "top": {"eV_against_the_top_on_the_structures_mesh": 0.0, "parting_Al1–C6_Å": 2.87, "forming_C6–Cu12_Å": 2.0, "bonded": "Al to 1 Al; H to 1 Al; Cu to 3 Al and 2 Cu"}, "after": {"eV_against_the_top_on_the_structures_mesh": -0.57, "parting_Al1–C6_Å": 3.9, "forming_C6–Cu12_Å": 2.22, "bonded": "Al to 2 Al; C to 1 Al; H to 1 Al; Cu to 3 Al and 2 Cu"}}, "at_the_top": {"bonds_to_the_slab_Å": {"Al1–Al(s)": [2.85], "H11–Al(s)": [1.74], "Cu12–Al(s)": [2.4, 2.47, 2.63], "Cu12–Cu(s)": [2.51, 2.63]}, "own_bonds_Å": {"Al1–C2": 1.96, "Al1–Cl10": 2.21, "Al1–H11": 1.76, "Al1–Cu12": 2.41, "C6–Cu12": 2.0}, "bader_charge_e": -1.4, "bader_charges_e": {"Al1": 2.14, "C2": -0.7, "C6": -0.27, "Cl10": -0.81, "Cu12": -0.92}, "work_function_eV": {"clean": 4.09, "with_it": 4.5}, "d_band_centre_of_the_bonded_atoms_when_clean_eV": -3.59, "largest_move_of_a_slab_atom_Å": 0.38, "wavenumbers_cm-1": "102i 41 49 72 77 92 106 118 125 141 156 165 192 254 389 458 496 611 630 664 668 680 1090 1138 1176 1349 1382 1396 1405 1414 2917 2938 2986 3009 3016 3019", "structure_Å": "Al1 0.00 0.00 2.68; C2 -0.53 -0.64 4.45; H3 0.29 -0.57 5.17; H4 -1.37 -0.03 4.83; H5 -0.87 -1.69 4.41; C6 2.28 -1.72 2.89; H7 3.28 -2.08 2.58; H8 1.81 -2.47 3.54; H9 2.44 -0.80 3.46; Cl10 0.56 2.14 2.73; H11 -1.49 0.00 1.73; Cu12 1.15 -1.55 1.24; Al(s) -1.24 -0.99 0.31; Cu(s) 0.77 -1.54 -1.25; Al(s) 1.95 0.47 0.05; Cu(s) -0.30 -3.38 0.03; Al(s) 2.22 -3.33 0.04"}}, "run_times": ["a search for a fragment's poses with the learned potential PET-MAD (126 atoms): 1,104 s on 16 vCPUs (Intel Xeon).", "a search for a step's saddles with the learned potential PET-MAD (127 atoms): 5,701 s on 16 vCPUs (Intel Xeon).", "rev-vdW-DF2 search for a saddle and its ends in our DFT code, with the learned potential PET-MAD choosing the steps, 2 runs (127 atoms): 1,470 to 2,481 s each on 16 vCPUs (AMD EPYC, Intel Xeon).", "rev-vdW-DF2 relaxation of a slab in our DFT code (115 atoms): 109 s on 16 vCPUs (Intel Xeon).", "rev-vdW-DF2 single point on a slab in our DFT code, with a search for lower electronic states, 3 runs (115 to 127 atoms): 36 to 594 s each on 16 vCPUs (AMD EPYC, Intel Xeon).", "r²SCAN+rVV10 single point on a slab in our DFT code, with a search for lower electronic states, 2 runs (115 to 127 atoms): 212 to 228 s each on 16 vCPUs (AMD EPYC).", "optB88-vdW single point on a slab in our DFT code, with a search for lower electronic states, 2 runs (115 to 127 atoms): 88 to 135 s each on 16 vCPUs (AMD EPYC, Intel Xeon).", "RPBE single point on a slab in our DFT code, with a search for lower electronic states, 2 runs (115 to 127 atoms): 72 to 85 s each on 16 vCPUs (AMD EPYC).", "searches for saddles and their ends with a learned potential, and not DFT (127 atoms): 31 s on one shared H100.", "rev-vdW-DF2 force constants of an adsorbate by finite differences in our DFT code, 2 runs (127 atoms): 1,308 to 2,830 s each on 16 vCPUs (Intel Xeon)."]}